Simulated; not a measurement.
{"formula": "Ag3Au3In2", "space_group": "Pmmm", "property": "Mössbauer parameters", "of": {"nucleus": "197Au"}, "method": {"name": "r²SCAN", "program": "dft", "known_error": "Those of linear gold(I) were 11 to 38% too small, and those of square-planar gold(III) up to 1.9 mm/s off, most of all where the measured one is near zero."}, "notes": ["Spin–orbit coupling is left out, which can move the gradients at and beside Au and In. In our tests it moved some heavy elements' by next to nothing, and Bi's in Bi₂Se₃ by over half."], "caution": "Some of these results are doubtful; see the notes after them.", "values": {"sites": {"Au1": {"isomer_shift_mm_per_s": null, "quadrupole_splitting_mm_per_s": -0.67, "Vzz_1e21_V_per_m2": -6.07, "asymmetry": 0.53, "Vzz_axis": "along a"}, "Au2": {"isomer_shift_mm_per_s": null, "quadrupole_splitting_mm_per_s": -0.88, "Vzz_1e21_V_per_m2": -8.31, "asymmetry": 0.03, "Vzz_axis": "along b"}, "Au3": {"isomer_shift_mm_per_s": null, "quadrupole_splitting_mm_per_s": -1.01, "Vzz_1e21_V_per_m2": -8.72, "asymmetry": 0.76, "Vzz_axis": "along b"}}}, "structure": {"cell": {"a": 4.21, "b": 4.323, "c": 8.078}, "sites": [["Ag", "1a", 0, 0, 0], ["Ag", "2s", 0.5, 0, 0.248], ["Au", "1c", 0, 0, 0.5], ["Au", "1f", 0.5, 0.5, 0], ["Au", "1h", 0.5, 0.5, 0.5], ["In", "2r", 0, 0.5, 0.2521]], "relaxed_in": "r²SCAN", "starting_structure": "a calculated one from the Alexandria database"}, "ground_state": {"method": "r²SCAN", "program": "dft", "energy_above_hull_meV_per_atom": 41, "magnetic_order": "none"}, "notes_on_the_results": {"notes": ["The parameters are for atoms at rest. Velocities are for the γ ray of 77.3 keV. The splitting has the sign of eQVzz, for the ground level's tabulated quadrupole moment Q of +547 mb (Stone, IAEA, INDC(NDS)-0833, 2021). A site's number counts its element's sites in the structure's order.", "At Au1 the isomer shift comes out as +1.09 mm/s.", "At Au1, a coarser mesh of k-points changes the quadrupole splitting by 0.04 mm/s.", "At Au2 the isomer shift comes out as +1.73 mm/s.", "At Au2, a coarser mesh of k-points changes the quadrupole splitting by 0.07 mm/s.", "At Au3 the isomer shift comes out as +1.27 mm/s.", "By Löwdin's projections in the DFT code, Au1's d orbitals hold 9.73 electrons, and dxy + dx²−y² − (dxz + dyz)/2 − dz² is −0.05, with z along the axis of Vzz; Au2's d orbitals hold 9.72 electrons, and dxy + dx²−y² − (dxz + dyz)/2 − dz² is −0.06, with z along the axis of Vzz; Au3's d orbitals hold 9.73 electrons, and dxy + dx²−y² − (dxz + dyz)/2 − dz² is −0.05, with z along the axis of Vzz. These counts move charge from anions to cations, so they compare only between sites with like neighbours, and to about 0.03 electron. A positive imbalance makes Vzz more positive, but uneven p orbitals, which aren't counted, often outweigh it.", "The isomer shift is against a source in Pt, from the density at the nucleus by a straight line that is fitted to the measured shifts of 12 sites. It misses those by nearly a fifth of their range, so the shift isn't given as a value."]}, "run_times": {"this_property": ["r²SCAN single point with electric field gradients (8 atoms, 2,744 k-points): 38 s on 4 vCPUs (AMD EPYC).", "r²SCAN single point with electric field gradients on a coarser k-mesh as a check (8 atoms, 1,296 k-points): 82 s on 4 vCPUs (Intel Xeon).", "r²SCAN single point (8 atoms, 630 k-points): 42 s on 4 vCPUs (AMD EPYC).", "Together these used 11 vCPU-minutes."]}}